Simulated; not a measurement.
{"material": "amorphous Si₅₃Zn₃₁Zr₁₆ oxide", "family": "silicate glasses and oxynitrides", "design": {"base": "Si", "second": "Zr", "second_percent": 16, "third": "Zn", "third_percent": 31, "fourth": null, "fourth_percent": 0, "nitrogen": 0}, "nominal_atomic_percent": {"O": 62.83, "Si": 19.7, "Zn": 11.52, "Zr": 5.95}, "method": "One cell of this glass, which learned potentials quenched from the melt and DFT then relaxed. One cell's values scatter about the glass's. Springs kept the hot anions from pairing. So fast a quench leaves more disorder than a real glass has, and the composition may really crystallise or unmix. VASP then calculated the cells in r²SCAN+rVV10 at one k-point, without spin. A cell counts as relaxed if no force is over 0.15 eV/Å. A learned potential proposes how the ions follow a strain or a field, and directions in which it slides are pinned. That can leave one cell's modulus a fifth too high. The moduli are Voigt's averages, an upper bound. Neighbours are counted within 1.32 times the cation's usual distance to its three nearest anions, and their means are over the cations. The mean bond length averages each kind of bond's median. The formation energy is from the elements' crystals and molecules, whose runs had their own cutoff and k-meshes, with no correction. The electrons' responses are plain r²SCAN's. The spectrum is of independent electrons on a finer mesh, with the empty bands raised by HSE06's shift. Tauc's line is fitted where α is 30,000 to 200,000 per cm, and no gap is given where it ends well below the cells' lowest transitions. The index is at 633 nm, from ε∞ in a finite field, with that spectrum's dispersion.", "check_against_measurements": {"summary": "Against measurements on dense films and bulk glasses of oxides and oxynitrides, this method's mean error, and its root-mean-square error in a change, were: density 1% low and 5% (45 cases); Young's modulus 18% low and 21% (29 cases); index 1% high and 3% (34 cases); dielectric constant κ 3% low and 37% (76 cases); Tauc gap 13% low and 23% (31 cases, and 1 with no value). Over amorphous materials of all sorts, they were 1% high and 2% for 50 bond lengths, and 1% high and 13% for 53 coordination numbers. No formation energy or thermal conductivity was compared.", "properties": {"density": {"bar": "met", "least_change_taken_as_resolved": "12%"}, "Young's modulus": {"bar": "missed, with an error in a change of 21% (23% among films), against a bar of 11% and 64% for predicting no change", "least_change_taken_as_resolved": "26%"}, "refractive index": {"bar": "missed, with an error in a change of 4.1% among films, against a bar of 3.5% and 19% for predicting no change", "least_change_taken_as_resolved": "7%"}, "dielectric constant κ": {"bar": "missed, with an error in a change of 37% (45% among films), against a bar of 15% and 90% for predicting no change", "least_change_taken_as_resolved": "57%"}, "Tauc gap": {"bar": "missed, with an error in a change of 23%, against a bar of 9% and 39% for predicting no change", "least_change_taken_as_resolved": "26%"}, "mean bond length": {"bar": "missed, with an error in a change of 2.7% among films, against a bar of 2% and 22% for predicting no change", "least_change_taken_as_resolved": "4%"}, "mean coordination number": {"bar": "missed, with an error in a change of 13% (15% among films), against a bar of 10% and 69% for predicting no change", "least_change_taken_as_resolved": "17%"}}}, "atoms_in_the_cell": {"O": 64, "Si": 20, "Zn": 12, "Zr": 6}, "density_g_per_cm3": 3.525, "youngs_modulus_gpa": 73.424, "mean_coordination": 4.368, "mean_bond_length_angstrom": 1.84, "formation_energy_ev_per_atom": -2.725, "bulk_modulus_gpa": 48.709, "shear_modulus_gpa": 29.399, "failures": [], "structure_from_the_learned_potential": {"cubic_cell_side_angstrom": 11.186, "positions_angstrom": {"O": [[6.063, 1.319, 1.187], [1.479, 3.277, 6.755], [2.231, 3.475, 9.279], [7.042, 8.671, 6.647], [7.016, 6.958, 4.628], [3.635, 5.163, 1.781], [0.483, 10.022, 5.781], [0.97, 7.406, 6.068], [6.7, 0.219, 4.94], [9.75, 7.422, 4.068], [1.14, 8.506, 3.726], [6.465, 8.432, 9.378], [4.806, 8.091, 3.643], [4.981, 7.907, 0.353], [6.075, 3.459, 2.7], [3.019, 0.306, 4.325], [1.441, 5.573, 7.806], [4.737, 0.813, 6.323], [9.288, 10.741, 5.127], [5.742, 3.847, 0.168], [3.873, 4.355, 7.507], [9.28, 7.483, 10.285], [3.643, 1.905, 2.221], [10.469, 3.596, 2.713], [4.492, 5.742, 9.85], [0.155, 0.469, 3.632], [2.347, 0.907, 6.746], [7.287, 0.859, 7.36], [2.397, 10.659, 9.479], [6.304, 6.505, 2.321], [6.024, 6.217, 6.963], [10.923, 7.547, 8.294], [3.378, 8.155, 8.291], [6.49, 2.818, 5.696], [3.723, 2.808, 5.055], [7.768, 9.675, 3.284], [8.974, 4.805, 10.405], [10.909, 3.279, 10.298], [8.708, 6.556, 6.64], [7.383, 0.463, 9.803], [8.396, 1.271, 3.4], [1.739, 3.945, 3.523], [5.994, 2.632, 8.675], [0.399, 6.088, 2.766], [1.638, 1.556, 10.969], [10.88, 4.907, 5.039], [4.742, 10.618, 2.504], [7.333, 8.776, 0.892], [0.533, 1.575, 8.56], [8.664, 2.572, 9.03], [9.075, 9.486, 8.659], [5.189, 10.38, 8.253], [10.123, 4.502, 7.99], [1.695, 10.571, 1.102], [9.954, 0.421, 1.053], [3.952, 0.299, 0.141], [6.99, 6.449, 10.852], [8.898, 6.114, 1.398], [10.311, 8.429, 1.938], [2.915, 9.22, 5.773], [0.033, 9.283, 10.26], [4.801, 5.362, 4.355], [8.097, 2.777, 0.965], [10.964, 1.342, 6.066]], "Si": [[0.281, 4.64, 3.563], [1.054, 2.477, 9.813], [10.178, 8.521, 9.36], [3.411, 1.317, 5.514], [9.681, 3.793, 9.321], [8.057, 11.017, 4.118], [2.38, 0.084, 10.966], [11.085, 7.599, 3.121], [0.97, 1.784, 7.033], [2.292, 4.239, 7.801], [1.401, 8.749, 5.341], [7.247, 7.103, 6.296], [5.598, 6.67, 3.789], [4.584, 0.745, 1.554], [10.831, 0.032, 5.112], [6.484, 8.044, 10.911], [8.608, 6.262, 10.993], [6.503, 2.895, 1.219], [6.283, 1.259, 6.119], [7.286, 1.751, 8.812]], "Zn": [[5.504, 8.978, 1.951], [4.909, 3.989, 9.258], [10.927, 9.965, 0.792], [8.436, 0.779, 0.134], [1.659, 7.447, 8.12], [7.264, 2.691, 3.941], [9.361, 4.182, 1.308], [4.889, 6.963, 8.394], [10.167, 1.616, 2.508], [4.024, 9.764, 4.238], [5.192, 4.465, 6.107], [1.888, 0.319, 2.764]], "Zr": [[3.661, 3.759, 3.188], [8.323, 7.804, 2.709], [5.019, 5.759, 0.594], [3.399, 10.103, 7.85], [10.635, 6.006, 6.722], [7.205, 9.9, 8.197]]}}, "structure_relaxed_by_dft": {"cubic_cell_side_angstrom": 11.119, "positions_angstrom": {"O": [[6.103, 1.355, 1.108], [1.391, 3.242, 6.777], [2.161, 3.423, 9.299], [6.989, 8.594, 6.55], [7.055, 6.849, 4.592], [3.618, 5.251, 1.802], [0.416, 9.87, 5.831], [1.088, 7.276, 5.918], [6.527, 0.127, 4.931], [9.749, 7.417, 4.044], [1.169, 8.591, 3.662], [6.444, 8.4, 9.274], [4.854, 8.092, 3.681], [5.002, 7.986, 0.382], [6.133, 3.531, 2.673], [2.914, 0.313, 4.206], [1.469, 5.544, 7.81], [4.574, 0.765, 6.268], [9.09, 10.572, 5.225], [5.718, 3.916, 0.16], [3.84, 4.229, 7.508], [9.254, 7.42, 10.093], [3.815, 2.049, 2.193], [10.428, 3.564, 2.674], [4.439, 5.784, 9.77], [0.001, 0.332, 3.702], [2.206, 0.874, 6.66], [7.2, 0.861, 7.28], [2.401, 10.661, 9.43], [6.311, 6.517, 2.294], [6.019, 6.15, 6.937], [10.932, 7.556, 8.125], [3.409, 8.18, 8.23], [6.348, 2.768, 5.647], [3.631, 2.804, 5.031], [7.649, 9.551, 3.272], [8.815, 4.783, 10.204], [10.77, 3.265, 10.31], [8.707, 6.5, 6.634], [7.35, 0.407, 9.725], [8.299, 1.193, 3.439], [1.751, 3.923, 3.47], [5.927, 2.587, 8.675], [0.457, 6.088, 2.739], [1.556, 1.504, 11.012], [10.828, 4.878, 4.979], [4.845, 10.65, 2.559], [7.408, 8.782, 0.839], [0.463, 1.54, 8.586], [8.613, 2.518, 8.896], [9.068, 9.46, 8.506], [5.203, 10.37, 8.198], [10.144, 4.414, 7.91], [1.66, 10.346, 1.075], [9.832, 0.406, 1.065], [3.912, 0.291, 0.221], [6.944, 6.468, 10.773], [8.91, 6.067, 1.303], [10.269, 8.389, 1.89], [2.927, 9.237, 5.733], [0.071, 9.224, 10.135], [4.802, 5.354, 4.351], [8.096, 2.796, 0.909], [10.755, 1.274, 6.12]], "Si": [[0.308, 4.616, 3.507], [0.988, 2.432, 9.848], [10.155, 8.483, 9.206], [3.259, 1.31, 5.425], [9.599, 3.744, 9.224], [7.917, 10.878, 4.145], [2.352, 0.055, 10.956], [11.07, 7.597, 3.078], [0.856, 1.752, 7.043], [2.261, 4.17, 7.816], [1.437, 8.699, 5.316], [7.247, 7.02, 6.256], [5.61, 6.65, 3.777], [4.622, 0.803, 1.569], [10.636, 11.053, 5.201], [6.488, 8.078, 10.827], [8.557, 6.234, 10.841], [6.507, 2.956, 1.186], [6.13, 1.219, 6.082], [7.225, 1.707, 8.758]], "Zn": [[5.619, 9.013, 2.01], [4.916, 4.007, 9.248], [10.776, 9.915, 0.696], [8.244, 0.762, 0.234], [1.736, 7.406, 8.06], [7.193, 2.651, 3.925], [9.419, 4.143, 1.194], [4.95, 7.024, 8.359], [10.092, 1.583, 2.539], [4.145, 9.805, 4.271], [5.134, 4.438, 6.106], [1.64, 10.878, 2.876]], "Zr": [[3.683, 3.801, 3.178], [8.313, 7.712, 2.663], [4.961, 5.834, 0.576], [3.399, 10.129, 7.793], [10.639, 5.947, 6.666], [7.196, 9.859, 8.068]]}}, "run_times": ["melt and quench on the learned potential PET-MAD-S 1.6 (with VASP's single points, to correct its pressure), 6 runs (100 to 102 atoms): 3,096 to 11,561 s each on 4 vCPUs (AMD EPYC, Intel Xeon).", "r²SCAN+rVV10 relaxation in VASP, 6 runs (100 to 102 atoms): 821 to 1,945 s each on 16 vCPUs (AMD EPYC, Intel Xeon).", "r²SCAN response to a field in VASP, 4 runs (100 to 102 atoms): 1,088 to 3,274 s each on 16 vCPUs (AMD EPYC, Intel Xeon).", "r²SCAN response to a field in VASP (again, by damped steps, as the Born charges had missed their sum rule) (102 atoms): 3,905 s on 16 vCPUs (AMD EPYC).", "r²SCAN+rVV10 force constants in VASP, 4 runs (100 to 102 atoms): 1,039 to 1,553 s each on 16 vCPUs (AMD EPYC).", "r²SCAN+rVV10 elastic constants in VASP, 6 runs (100 to 102 atoms): 1,652 to 3,246 s each on 16 vCPUs (AMD EPYC, Intel Xeon).", "HSE06 levels in VASP, 4 runs (100 to 102 atoms): 237 to 284 s each on 16 vCPUs (AMD EPYC, Intel Xeon).", "r²SCAN optical spectrum in VASP, 4 runs (100 to 102 atoms): 451 to 1,271 s each on 16 vCPUs (AMD EPYC, Intel Xeon)."]}